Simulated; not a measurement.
{"formula": "NbTe2", "space_group": "P6_3/mmc", "property": "relaxed structure and formation energy", "method": {"name": "r²SCAN+rVV10", "program": "dft", "known_error": "On layered crystals in our tests, it missed measured formation enthalpies by 0.08 eV per atom and volumes by 1.9% on average. Its competing phases and elements may have used any of our builds. Put on one zero, their energies agreed within 0.13 meV per atom in nine of ten, but about one magnetic run in fifty ended in another state."}, "notes": ["A learned potential took the relaxation's first steps, and DFT finished it. No distortion of lower symmetry was looked for, except any that an order of spins or orbitals brings, so the crystal may be unstable against one.", "The hull is built from a list of measured and predicted phases of these elements, in the same method. Most of those were relaxed by a learned potential and then loosely by DFT, which in a few left the potential's cell as it was.", "In our tests the cohesive energies of 22 transition metals missed by 0.4 eV per atom on average, and a compound carries its elements' errors in proportion.", "The states at the Fermi level are averaged over about 0.1 eV.", "A label such as Nb1 counts that element's sites, in the structure's order.", "The formation energy is relative to bcc Nb and trigonal Te.", "r²SCAN+rVV10 can give a metal moments that are too large, or that the real one lacks, and can choose the wrong order."], "caution": "Some of these results are doubtful; see the notes after them.", "structure": {"cell": {"a": 3.701, "c": 27.557}, "sites": [["Nb", "2a", 0, 0, 0], ["Nb", "2b", 0, 0, 0.25], ["Te", "4f", "1/3", "2/3", 0.0657], ["Te", "4f", "1/3", "2/3", 0.6841]], "relaxed_in": "r²SCAN+rVV10", "before_relaxation": {"source": "a guess, made by putting other elements into another crystal's structure, and relaxing or resizing it with learned potentials", "space_group": "P6_3/mmc", "cell": {"a": 3.739, "c": 28.373}, "sites": [["Nb", "2a", 0, 0, 0], ["Nb", "2b", 0, 0, 0.25], ["Te", "4f", "1/3", "2/3", 0.0636], ["Te", "4f", "1/3", "2/3", 0.686]]}}, "values": {"formation_energy_eV_per_atom": -0.531, "energy_above_hull_meV_per_atom": 16, "cohesive_energy_eV_per_atom": 4.46, "band_gap_eV": 0.0, "states_at_fermi_level_per_eV_per_atom": 0.64, "unenhanced_sommerfeld_coefficient_mJ_per_K2_per_mol_of_atoms": 1.52, "density_g_per_cm3": 7.07, "volume_Å3_per_atom": 27.24, "magnetic_order": "antiferromagnetic", "kind_of_order_is_decided_in_this_method": false, "net_moment_μB_per_formula_unit": 0.0, "dimensions_of_bonding": 2, "is_polar": false, "nearest_neighbours_Å": {"Nb–Te": 2.8}, "neighbours": {"Nb1": "6 Te at 2.80 Å [NbTe₆ octahedron, angles 83 to 97°]", "Nb2": "6 Te at 2.80 Å [NbTe₆ trigonal prism]", "Te1": "3 Nb at 2.80 Å", "Te2": "3 Nb at 2.80 Å"}, "shortest_distances_of_other_pairs_Å": {"Nb–Nb": 3.7}, "lowest_mixture_of_other_formulas": [{"formula": "Nb5Te8", "space_group": "P312", "share_of_atoms": 0.619, "formation_energy_eV_per_atom": -0.535, "structure_is_by_analogy": true}, {"formula": "NbTe3", "space_group": "Cmcm", "share_of_atoms": 0.381, "formation_energy_eV_per_atom": -0.429, "structure_is_from": "Alexandria"}], "energy_above_that_mixture_meV_per_atom": -37}, "measured": ["Measured on NbTe2 (C2/m): Sommerfeld coefficient 1 mJ/(K²·mol of atoms).", "Measured on NbTe2 (C2/m): band gap 0 eV (a metal, no gap).", "Measured on NbTe2 (C2/m): density 7.6 g/cm³.", "Measured on NbTe2 (hexagonal): density 7.6 g/cm³ (298 K).", "Measured on NbTe2 (C2/m): volume 26.20 Å³/atom (diffraction)."], "notes_on_the_results": {"notes": ["Through its 6 Te, each Nb shares edges with 6 Nb.", "The strongest bonds, judged by their lengths, form layers, and the shortest contact between those is Te–Te at 3.90 Å.", "The crystal lies 16 meV per atom above another structure of this formula, a measured one (COD 2310357) in space group C2/m. That structure has a formation energy of −0.547 eV per atom and 26.6 Å³ per atom, and is listed with 9 atoms in its primitive cell. On its own mesh of k-points, that structure's gap is zero in r²SCAN+rVV10.", "The relaxed crystal is itself among the listed phases, one built by analogy.", "The magnetic order is undecided, since the lowest states are too close to rank with confidence.", "Its bands and formation energy have no values with spin–orbit coupling, since the run with it ended with other moments than the run without, which may or may not be the coupling's doing. Those runs have no gap, with the coupling or without it."]}, "run_times": {"relaxation_and_ground_state": ["The learned potential PET-MAD, first guess at the structure, which DFT may not use (12 atoms): 18 s on 4 vCPUs (AMD EPYC).", "r²SCAN+rVV10 single point, 2 runs (12 atoms): 11 s (242 k-points, light settings) and 16 s (36 k-points, spin-polarised) on 4 vCPUs (AMD EPYC).", "r²SCAN+rVV10 single point, 10 runs (spin-polarised, light settings): from 12 s (12 atoms, 242 k-points) to 62 s (24 atoms, 108 k-points) on 16 vCPUs, summing to 3.8 min.", "r²SCAN+rVV10 relaxation, 5 runs (12 atoms): from 9 s (338 k-points, 2 steps) to 60 s (338 k-points, spin-polarised, 5 steps) on 16 vCPUs (AMD EPYC), summing to 2.5 min.", "r²SCAN+rVV10 single point with band energies (12 atoms, 338 k-points, bands at 109 k-points, spin-polarised): 53 s on 16 vCPUs (Intel Xeon).", "r²SCAN+rVV10 single point with density of states (12 atoms, 128 k-points, 1,024-point k-mesh for the density of states, spin-polarised): 32 s on 16 vCPUs (AMD EPYC).", "r²SCAN+rVV10+SOC single point with density of states (12 atoms, 128 k-points, 1,024-point k-mesh for the density of states): 81 s on 16 vCPUs (AMD EPYC).", "Together these used 2.5 vCPU-hours."]}}